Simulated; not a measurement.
{"material": "amorphous Ti₀.₉Hf₀.₁O₂ on GaN", "family": "amorphous insulators on GaN and silicon carbide", "design": {"channel": "GaN", "host": "Ti", "guest": "Hf", "share": 0.1, "nitrogen": 0}, "what": "one periodic stack of amorphous Ti₀.₉Hf₀.₁O₂ and GaN(0001), with two interfaces", "formula": "Ga120Hf4Ti33H18N120O83", "method": "Quenched from the melt with the learned potential PET-MAD, and partly relaxed in r²SCAN with the channel's inner planes held. The barriers use this stack's line-up, HSE06 edges for the channel, and dielectric-dependent PBE0 edges for the vibrating glass. The channel is two mirrored halves, whose backs are capped with hydrogen and face each other across a gap.", "check_against_measurements": {"summary": "Barriers for holes were compared with 18 photoemission values from three groups, mostly of simple oxides on GaN. A change of insulator within one group's values was 0.63 eV off, against 1.03 eV for predicting no change, but among the metal oxides alone it was hardly better than predicting no change. Barriers for electrons failed the same check (1.6 eV off, no better than no change), and oxynitrides, the interface's own dipole and the other properties are unchecked.", "properties": {"barrier for holes": {"bar": "missed, with an error in a change of 0.63 eV, where 0.5 was allowed and predicting no change gives 1.03", "least_change_taken_as_resolved": "0.65 eV"}}, "failed": {"barrier for electrons": "an error in a change of 1.63 eV, against a bar of 0.50 and 1.60 for predicting no change"}}, "known_limit": "Against 12 measured cases on GaN and SiC, ten of this method's conduction edges were within about 0.8 eV, as often high as low. MgO's was about 3 eV too low, and that of an oxide of Al and Ti 1.5 eV too high. So a change in the barrier for electrons between insulators was no better than predicting none.", "caveats": ["By our own rule, a cell is partly crystallised if its cations' strongest Bragg peak is over half a perfect crystal's. Glassy ones have 0.15 to 0.4 of it, and some lie between.", "The hybrid's gaps of these glasses can miss those of real films by about 2 eV either way. Silica's is 9.9 eV against a measured 8.9 (Afanas'ev and Stesmans, 2000), and MgO's barriers on GaN are 2.3 eV for holes and 0.1 for electrons, against a measured 1.2 and 2.8 (Supardan and colleagues, 2019)."], "against_photoemission": "This very pair wasn't compared. In the check's TiO₂ on GaN, the insulator's conduction edge over the channel's valence edge is 0.53 eV above one group's measured value, and the barrier for holes is 0.34 eV above one group's measured value. This design may miss by another amount.", "quench_ps": 13.8, "partly_crystallised": false, "strongest_bragg_peak_of_the_cations": 0.336, "barriers_ev": {"electrons": 0.726, "holes": 0.79}, "r2scan_gap_at_one_k_point_ev": 2.405, "largest_force_left_ev_angstrom": 0.116, "structure_from_learned_potential": {"lattice_angstrom": [[9.567, 5.524, 0.0], [-9.567, 5.524, 0.0], [0.0, 0.0, 47.157]], "sites_fractional": [["Ga", 0.9939, 0.4972, 0.5947], ["Ga", 0.1582, 0.8297, 0.5943], ["Ga", 0.9959, 0.999, 0.5932], ["Ga", 0.1635, 0.3292, 0.5966], ["Ga", 0.3262, 0.6591, 0.5942], ["Ga", 0.3265, 0.1644, 0.5924], ["Ga", 0.4935, 0.4952, 0.5949], ["Ga", 0.6595, 0.8328, 0.5954], ["Ga", 0.4858, 0.9866, 0.5959], ["Ga", 0.6607, 0.3275, 0.5957], ["Ga", 0.8248, 0.6631, 0.5934], ["Ga", 0.8286, 0.1661, 0.5968], ["N", 0.1612, 0.6638, 0.5818], ["N", 0.3254, 0.9958, 0.5808], ["N", 0.162, 0.1664, 0.5801], ["N", 0.3276, 0.4936, 0.5812], ["N", 0.4914, 0.8267, 0.5806], ["N", 0.4971, 0.33, 0.5813], ["N", 0.6591, 0.6655, 0.5816], ["N", 0.8271, 0.9997, 0.5821], ["N", 0.6562, 0.1578, 0.5832], ["N", 0.8262, 0.4951, 0.581], ["N", 0.9917, 0.8295, 0.5807], ["N", 0.9977, 0.3315, 0.5824], ["Ga", 0.1662, 0.6663, 0.54], ["Ga", 0.3328, 0.9993, 0.5397], ["Ga", 0.1663, 0.1675, 0.5394], ["Ga", 0.3325, 0.4987, 0.54], ["Ga", 0.499, 0.8327, 0.5398], ["Ga", 0.5004, 0.3333, 0.5398], ["Ga", 0.6654, 0.6668, 0.54], ["Ga", 0.8321, 0.0003, 0.5403], ["Ga", 0.6652, 0.1653, 0.5408], ["Ga", 0.8324, 0.499, 0.5398], ["Ga", 0.9992, 0.8331, 0.5395], ["Ga", 0.0002, 0.3328, 0.5406], ["N", 0.0, 0.5, 0.5263], ["N", 0.1667, 0.8333, 0.5263], ["N", 0.0, 0.0, 0.5263], ["N", 0.1667, 0.3333, 0.5263], ["N", 0.3333, 0.6667, 0.5263], ["N", 0.3333, 0.1667, 0.5263], ["N", 0.5, 0.5, 0.5263], ["N", 0.6667, 0.8333, 0.5263], ["N", 0.5, 0.0, 0.5263], ["N", 0.6667, 0.3333, 0.5263], ["N", 0.8333, 0.6667, 0.5263], ["N", 0.8333, 0.1667, 0.5263], ["Ga", 0.0, 0.5, 0.4848], ["Ga", 0.1667, 0.8333, 0.4848], ["Ga", 0.0, 0.0, 0.4848], ["Ga", 0.1667, 0.3333, 0.4848], ["Ga", 0.3333, 0.6667, 0.4848], ["Ga", 0.3333, 0.1667, 0.4848], ["Ga", 0.5, 0.5, 0.4848], ["Ga", 0.6667, 0.8333, 0.4848], ["Ga", 0.5, 0.0, 0.4848], ["Ga", 0.6667, 0.3333, 0.4848], ["Ga", 0.8333, 0.6667, 0.4848], ["Ga", 0.8333, 0.1667, 0.4848], ["N", 0.1667, 0.6667, 0.4713], ["N", 0.3333, 1.0, 0.4713], ["N", 0.1667, 0.1667, 0.4713], ["N", 0.3333, 0.5, 0.4713], ["N", 0.5, 0.8333, 0.4713], ["N", 0.5, 0.3333, 0.4713], ["N", 0.6667, 0.6667, 0.4713], ["N", 0.8333, 1.0, 0.4713], ["N", 0.6667, 0.1667, 0.4713], ["N", 0.8333, 0.5, 0.4713], ["N", 0.0, 0.8333, 0.4713], ["N", 1.0, 0.3333, 0.4713], ["Ga", 0.1667, 0.6667, 0.4298], ["Ga", 0.3333, 1.0, 0.4298], ["Ga", 0.1667, 0.1667, 0.4298], ["Ga", 0.3333, 0.5, 0.4298], ["Ga", 0.5, 0.8333, 0.4298], ["Ga", 0.5, 0.3333, 0.4298], ["Ga", 0.6667, 0.6667, 0.4298], ["Ga", 0.8333, 1.0, 0.4298], ["Ga", 0.6667, 0.1667, 0.4298], ["Ga", 0.8333, 0.5, 0.4298], ["Ga", 0.0, 0.8333, 0.4298], ["Ga", 1.0, 0.3333, 0.4298], ["N", 0.0, 0.5, 0.4162], ["N", 0.1667, 0.8333, 0.4162], ["N", 0.0, 0.0, 0.4162], ["N", 0.1667, 0.3333, 0.4162], ["N", 0.3333, 0.6667, 0.4162], ["N", 0.3333, 0.1667, 0.4162], ["N", 0.5, 0.5, 0.4162], ["N", 0.6667, 0.8333, 0.4162], ["N", 0.5, 0.0, 0.4162], ["N", 0.6667, 0.3333, 0.4162], ["N", 0.8333, 0.6667, 0.4162], ["N", 0.8333, 0.1667, 0.4162], ["Ga", 0.0, 0.5, 0.3747], ["Ga", 0.1667, 0.8333, 0.3747], ["Ga", 0.0, 0.0, 0.3747], ["Ga", 0.1667, 0.3333, 0.3747], ["Ga", 0.3333, 0.6667, 0.3747], ["Ga", 0.3333, 0.1667, 0.3747], ["Ga", 0.5, 0.5, 0.3747], ["Ga", 0.6667, 0.8333, 0.3747], ["Ga", 0.5, 0.0, 0.3747], ["Ga", 0.6667, 0.3333, 0.3747], ["Ga", 0.8333, 0.6667, 0.3747], ["Ga", 0.8333, 0.1667, 0.3747], ["N", 0.1667, 0.6667, 0.3611], ["N", 0.3333, 1.0, 0.3611], ["N", 0.1667, 0.1667, 0.3611], ["N", 0.3333, 0.5, 0.3611], ["N", 0.5, 0.8333, 0.3611], ["N", 0.5, 0.3333, 0.3611], ["N", 0.6667, 0.6667, 0.3611], ["N", 0.8333, 1.0, 0.3611], ["N", 0.6667, 0.1667, 0.3611], ["N", 0.8333, 0.5, 0.3611], ["N", 0.0, 0.8333, 0.3611], ["N", 1.0, 0.3333, 0.3611], ["H", 0.3333, 1.0, 0.3395], ["H", 0.1667, 0.1667, 0.3395], ["H", 0.3333, 0.5, 0.3395], ["H", 0.5, 0.8333, 0.3395], ["H", 0.6667, 0.6667, 0.3395], ["H", 0.6667, 0.1667, 0.3395], ["H", 0.8333, 0.5, 0.3395], ["H", 0.0, 0.8333, 0.3395], ["H", 1.0, 0.3333, 0.3395], ["Ga", 0.0008, 0.5034, 0.9997], ["Ga", 0.169, 0.8343, 0.0002], ["Ga", 0.9988, 0.0027, 0.0014], ["Ga", 0.1689, 0.3331, 0.001], ["Ga", 0.3324, 0.666, 0.0021], ["Ga", 0.3326, 0.1652, 0.0014], ["Ga", 0.5029, 0.5042, 0.9994], ["Ga", 0.6643, 0.8356, 0.0014], ["Ga", 0.5003, 0.0008, 0.0003], ["Ga", 0.6686, 0.3335, 0.9992], ["Ga", 0.8319, 0.6667, 0.0003], ["Ga", 0.8315, 0.166, 0.9977], ["N", 0.1657, 0.6668, 0.0145], ["N", 0.3346, 0.0005, 0.0145], ["N", 0.1671, 0.1666, 0.0149], ["N", 0.3352, 0.4999, 0.0145], ["N", 0.4975, 0.8341, 0.0145], ["N", 0.5016, 0.3352, 0.0124], ["N", 0.6677, 0.6697, 0.0141], ["N", 0.8317, 0.0022, 0.0141], ["N", 0.6676, 0.1675, 0.0134], ["N", 0.8332, 0.5003, 0.0138], ["N", 0.0004, 0.8345, 0.0127], ["N", 0.9995, 0.3336, 0.012], ["Ga", 0.1663, 0.6666, 0.0553], ["Ga", 0.3338, 0.9998, 0.0553], ["Ga", 0.1669, 0.1667, 0.0556], ["Ga", 0.334, 0.4999, 0.0553], ["Ga", 0.4997, 0.8338, 0.0554], ["Ga", 0.5007, 0.334, 0.0545], ["Ga", 0.6667, 0.667, 0.0551], ["Ga", 0.833, 0.0008, 0.0551], ["Ga", 0.6672, 0.1668, 0.0546], ["Ga", 0.8333, 0.4998, 0.0549], ["Ga", 0.0002, 0.8334, 0.0547], ["Ga", 0.9994, 0.333, 0.0542], ["N", 0.0, 0.5, 0.0686], ["N", 0.1667, 0.8333, 0.0686], ["N", 0.0, 0.0, 0.0686], ["N", 0.1667, 0.3333, 0.0686], ["N", 0.3333, 0.6667, 0.0686], ["N", 0.3333, 0.1667, 0.0686], ["N", 0.5, 0.5, 0.0686], ["N", 0.6667, 0.8333, 0.0686], ["N", 0.5, 0.0, 0.0686], ["N", 0.6667, 0.3333, 0.0686], ["N", 0.8333, 0.6667, 0.0686], ["N", 0.8333, 0.1667, 0.0686], ["Ga", 0.0, 0.5, 0.1101], ["Ga", 0.1667, 0.8333, 0.1101], ["Ga", 0.0, 0.0, 0.1101], ["Ga", 0.1667, 0.3333, 0.1101], ["Ga", 0.3333, 0.6667, 0.1101], ["Ga", 0.3333, 0.1667, 0.1101], ["Ga", 0.5, 0.5, 0.1101], ["Ga", 0.6667, 0.8333, 0.1101], ["Ga", 0.5, 0.0, 0.1101], ["Ga", 0.6667, 0.3333, 0.1101], ["Ga", 0.8333, 0.6667, 0.1101], ["Ga", 0.8333, 0.1667, 0.1101], ["N", 0.1667, 0.6667, 0.1237], ["N", 0.3333, 1.0, 0.1237], ["N", 0.1667, 0.1667, 0.1237], ["N", 0.3333, 0.5, 0.1237], ["N", 0.5, 0.8333, 0.1237], ["N", 0.5, 0.3333, 0.1237], ["N", 0.6667, 0.6667, 0.1237], ["N", 0.8333, 1.0, 0.1237], ["N", 0.6667, 0.1667, 0.1237], ["N", 0.8333, 0.5, 0.1237], ["N", 0.0, 0.8333, 0.1237], ["N", 1.0, 0.3333, 0.1237], ["Ga", 0.1667, 0.6667, 0.1652], ["Ga", 0.3333, 1.0, 0.1652], ["Ga", 0.1667, 0.1667, 0.1652], ["Ga", 0.3333, 0.5, 0.1652], ["Ga", 0.5, 0.8333, 0.1652], ["Ga", 0.5, 0.3333, 0.1652], ["Ga", 0.6667, 0.6667, 0.1652], ["Ga", 0.8333, 1.0, 0.1652], ["Ga", 0.6667, 0.1667, 0.1652], ["Ga", 0.8333, 0.5, 0.1652], ["Ga", 0.0, 0.8333, 0.1652], ["Ga", 1.0, 0.3333, 0.1652], ["N", 0.0, 0.5, 0.1788], ["N", 0.1667, 0.8333, 0.1788], ["N", 0.0, 0.0, 0.1788], ["N", 0.1667, 0.3333, 0.1788], ["N", 0.3333, 0.6667, 0.1788], ["N", 0.3333, 0.1667, 0.1788], ["N", 0.5, 0.5, 0.1788], ["N", 0.6667, 0.8333, 0.1788], ["N", 0.5, 0.0, 0.1788], ["N", 0.6667, 0.3333, 0.1788], ["N", 0.8333, 0.6667, 0.1788], ["N", 0.8333, 0.1667, 0.1788], ["Ga", 0.0, 0.5, 0.2203], ["Ga", 0.1667, 0.8333, 0.2203], ["Ga", 0.0, 0.0, 0.2203], ["Ga", 0.1667, 0.3333, 0.2203], ["Ga", 0.3333, 0.6667, 0.2203], ["Ga", 0.3333, 0.1667, 0.2203], ["Ga", 0.5, 0.5, 0.2203], ["Ga", 0.6667, 0.8333, 0.2203], ["Ga", 0.5, 0.0, 0.2203], ["Ga", 0.6667, 0.3333, 0.2203], ["Ga", 0.8333, 0.6667, 0.2203], ["Ga", 0.8333, 0.1667, 0.2203], ["N", 0.1667, 0.6667, 0.2339], ["N", 0.3333, 1.0, 0.2339], ["N", 0.1667, 0.1667, 0.2339], ["N", 0.3333, 0.5, 0.2339], ["N", 0.5, 0.8333, 0.2339], ["N", 0.5, 0.3333, 0.2339], ["N", 0.6667, 0.6667, 0.2339], ["N", 0.8333, 1.0, 0.2339], ["N", 0.6667, 0.1667, 0.2339], ["N", 0.8333, 0.5, 0.2339], ["N", 0.0, 0.8333, 0.2339], ["N", 1.0, 0.3333, 0.2339], ["H", 0.3333, 1.0, 0.2555], ["H", 0.1667, 0.1667, 0.2555], ["H", 0.3333, 0.5, 0.2555], ["H", 0.5, 0.8333, 0.2555], ["H", 0.6667, 0.6667, 0.2555], ["H", 0.6667, 0.1667, 0.2555], ["H", 0.8333, 0.5, 0.2555], ["H", 0.0, 0.8333, 0.2555], ["H", 1.0, 0.3333, 0.2555], ["Ti", 0.3763, 0.16, 0.7494], ["Ti", 0.5251, 0.8529, 0.9354], ["O", 0.2687, 0.4187, 0.7536], ["O", 0.7341, 0.8372, 0.7873], ["O", 0.4813, 0.6464, 0.6732], ["O", 0.5131, 0.6874, 0.92], ["O", 0.514, 0.5338, 0.9606], ["O", 0.4987, 0.4766, 0.634], ["O", 0.9963, 0.0404, 0.9634], ["O", 0.096, 0.0403, 0.8119], ["O", 0.2621, 0.1421, 0.8635], ["Ti", 0.8604, 0.0188, 0.9364], ["O", 0.3682, 0.3069, 0.7889], ["Ti", 0.2827, 0.1639, 0.8153], ["O", 0.3066, 0.1434, 0.6319], ["O", 0.6558, 0.8493, 0.9626], ["Ti", 0.0904, 0.9175, 0.7119], ["O", 0.1855, 0.3243, 0.6361], ["O", 0.618, 0.5184, 0.6879], ["O", 0.6671, 0.0047, 0.9184], ["O", 0.0703, 0.6384, 0.8517], ["O", 0.1979, 0.8369, 0.9619], ["Ti", 0.2136, 0.6777, 0.7046], ["O", 0.881, 0.3124, 0.6924], ["O", 0.6951, 0.3326, 0.9602], ["Ti", 0.758, 0.3912, 0.7759], ["O", 0.4804, 0.1218, 0.9149], ["Hf", 0.8409, 0.5082, 0.9339], ["O", 0.9259, 0.8067, 0.7375], ["O", 0.0355, 0.6619, 0.9125], ["O", 0.9755, 0.079, 0.8597], ["Ti", 0.7368, 0.1898, 0.8446], ["Ti", 0.5045, 0.1038, 0.7959], ["O", 0.9744, 0.5084, 0.6338], ["O", 0.1301, 0.8298, 0.6336], ["Ti", 0.6548, 0.4974, 0.6524], ["O", 0.181, 0.0159, 0.6773], ["O", 0.5035, 0.008, 0.9608], ["Ti", 0.1141, 0.7657, 0.8784], ["Ti", 0.6805, 0.6716, 0.9355], ["O", 0.6857, 0.2362, 0.8113], ["O", 0.3086, 0.1327, 0.9626], ["O", 0.823, 0.484, 0.7356], ["O", 0.1943, 0.2948, 0.8232], ["O", 0.1997, 0.0246, 0.9163], ["O", 0.9259, 0.3229, 0.8449], ["Ti", 0.4094, 0.0947, 0.8726], ["O", 0.1081, 0.6677, 0.6768], ["O", 0.8064, 0.6431, 0.9616], ["O", 0.8309, 0.5149, 0.6756], ["O", 0.0231, 0.1179, 0.9137], ["Ti", 0.2126, 0.2856, 0.7241], ["O", 0.8119, 0.9851, 0.7331], ["Hf", 0.5114, 0.4907, 0.7633], ["O", 0.9441, 0.774, 0.6859], ["Ti", 0.7098, 0.9799, 0.8001], ["Ti", 0.9464, 0.401, 0.729], ["O", 0.8888, 0.1228, 0.7972], ["O", 0.4427, 0.5714, 0.7937], ["O", 0.4009, 0.8281, 0.6899], ["Ti", 0.7843, 0.8316, 0.7508], ["O", 0.2016, 0.5404, 0.9172], ["O", 0.5511, 0.9739, 0.7863], ["O", 0.0086, 0.5389, 0.9609], ["Ti", 0.1301, 0.146, 0.6568], ["O", 0.323, 0.6507, 0.9631], ["O", 0.6741, 0.3456, 0.6362], ["O", 0.3184, 0.0567, 0.7836], ["O", 0.8106, 0.6512, 0.6331], ["O", 0.2043, 0.3325, 0.9628], ["O", 0.2638, 0.3134, 0.6863], ["O", 0.8968, 0.4961, 0.8014], ["O", 0.4159, 0.9257, 0.6328], ["O", 0.1592, 0.5081, 0.8055], ["O", 0.6945, 0.0089, 0.8375], ["O", 0.0323, 0.2664, 0.7259], ["Ti", 0.3265, 0.9953, 0.9382], ["O", 0.3452, 0.8311, 0.9229], ["Ti", 0.6709, 0.1797, 0.9338], ["O", 0.835, 0.2181, 0.6344], ["O", 0.1834, 0.1038, 0.7332], ["Ti", 0.0882, 0.0429, 0.8815], ["Ti", 0.0161, 0.493, 0.8262], ["O", 0.7902, 0.3244, 0.9135], ["Ti", 0.3194, 0.4851, 0.6636], ["O", 0.6308, 0.8506, 0.6332], ["Hf", 0.7938, 0.6135, 0.7113], ["Ti", 0.018, 0.1418, 0.8237], ["Ti", 0.4733, 0.7812, 0.6532], ["Ti", 0.1876, 0.1767, 0.9386], ["O", 0.8136, 0.1519, 0.9582], ["O", 0.811, 0.8483, 0.9226], ["O", 0.3039, 0.3187, 0.9167], ["Ti", 0.8718, 0.1239, 0.7049], ["O", 0.7098, 0.5595, 0.9134], ["O", 0.6519, 0.6563, 0.7368], ["O", 0.329, 0.6315, 0.6333], ["O", 0.4246, 0.3329, 0.7336], ["O", 0.6036, 0.1743, 0.8679], ["O", 0.2274, 0.5274, 0.6885], ["Hf", 0.3413, 0.499, 0.9357], ["Ti", 0.9811, 0.6846, 0.6553], ["O", 0.6741, 0.4979, 0.7799], ["O", 0.1823, 0.8368, 0.7197], ["Ti", 0.1812, 0.6632, 0.938], ["O", 0.4213, 0.124, 0.8306], ["O", 0.8515, 0.3014, 0.7587], ["Ti", 0.5059, 0.0165, 0.6998], ["O", 0.3013, 0.9103, 0.8726], ["O", 0.4619, 0.1049, 0.6737], ["O", 0.0168, 0.032, 0.6312], ["O", 0.4342, 0.0585, 0.7303], ["O", 0.5631, 0.2368, 0.7678], ["Ti", 0.3099, 0.0054, 0.651], ["O", 0.682, 0.0555, 0.6954], ["Ti", 0.842, 0.3558, 0.6549], ["O", 0.0233, 0.8601, 0.8731], ["O", 0.1077, 0.5653, 0.7339], ["O", 0.9799, 0.0919, 0.6823], ["Ti", 0.2673, 0.4363, 0.7932]]}, "structure_after_r2scan": {"lattice_angstrom": [[9.567, 5.524, 0.0], [-9.567, 5.524, 0.0], [0.0, 0.0, 47.157]], "sites_fractional": [["Ga", 0.9966, 0.4982, 0.5946], ["Ga", 0.1615, 0.8311, 0.5944], ["Ga", 0.9988, 0.0007, 0.5933], ["Ga", 0.1671, 0.3308, 0.5964], ["Ga", 0.3298, 0.6609, 0.5941], ["Ga", 0.3294, 0.1653, 0.5924], ["Ga", 0.497, 0.4966, 0.5951], ["Ga", 0.6627, 0.835, 0.595], ["Ga", 0.4888, 0.9881, 0.5955], ["Ga", 0.6641, 0.3294, 0.5959], ["Ga", 0.8284, 0.6648, 0.5937], ["Ga", 0.831, 0.1673, 0.5969], ["N", 0.1641, 0.6649, 0.5818], ["N", 0.3278, 0.9968, 0.5806], ["N", 0.1652, 0.1677, 0.58], ["N", 0.3312, 0.4953, 0.5812], ["N", 0.4942, 0.828, 0.5803], ["N", 0.4999, 0.3311, 0.5814], ["N", 0.6624, 0.667, 0.5817], ["N", 0.8306, 0.0017, 0.582], ["N", 0.6592, 0.1597, 0.5831], ["N", 0.8289, 0.4966, 0.581], ["N", 0.9949, 0.8313, 0.5809], ["N", 0.0006, 0.3326, 0.5823], ["Ga", 0.1666, 0.6665, 0.5401], ["Ga", 0.333, 0.9994, 0.5396], ["Ga", 0.1667, 0.1676, 0.5394], ["Ga", 0.3329, 0.4989, 0.54], ["Ga", 0.4993, 0.8328, 0.5397], ["Ga", 0.5007, 0.3335, 0.54], ["Ga", 0.6658, 0.667, 0.5401], ["Ga", 0.8327, 0.0007, 0.5403], ["Ga", 0.6655, 0.1656, 0.5409], ["Ga", 0.8326, 0.4993, 0.5399], ["Ga", 0.9995, 0.8332, 0.5397], ["Ga", 0.0006, 0.333, 0.5406], ["N", 0.0, 0.5, 0.5263], ["N", 0.1667, 0.8333, 0.5263], ["N", 0.0, 0.0, 0.5263], ["N", 0.1667, 0.3333, 0.5263], ["N", 0.3333, 0.6667, 0.5263], ["N", 0.3333, 0.1667, 0.5263], ["N", 0.5, 0.5, 0.5263], ["N", 0.6667, 0.8333, 0.5263], ["N", 0.5, 0.0, 0.5263], ["N", 0.6667, 0.3333, 0.5263], ["N", 0.8333, 0.6667, 0.5263], ["N", 0.8333, 0.1667, 0.5263], ["Ga", 0.0, 0.5, 0.4848], ["Ga", 0.1667, 0.8333, 0.4848], ["Ga", 0.0, 0.0, 0.4848], ["Ga", 0.1667, 0.3333, 0.4848], ["Ga", 0.3333, 0.6667, 0.4848], ["Ga", 0.3333, 0.1667, 0.4848], ["Ga", 0.5, 0.5, 0.4848], ["Ga", 0.6667, 0.8333, 0.4848], ["Ga", 0.5, 0.0, 0.4848], ["Ga", 0.6667, 0.3333, 0.4848], ["Ga", 0.8333, 0.6667, 0.4848], ["Ga", 0.8333, 0.1667, 0.4848], ["N", 0.1667, 0.6667, 0.4713], ["N", 0.3333, 1.0, 0.4713], ["N", 0.1667, 0.1667, 0.4713], ["N", 0.3333, 0.5, 0.4713], ["N", 0.5, 0.8333, 0.4713], ["N", 0.5, 0.3333, 0.4713], ["N", 0.6667, 0.6667, 0.4713], ["N", 0.8333, 1.0, 0.4713], ["N", 0.6667, 0.1667, 0.4713], ["N", 0.8333, 0.5, 0.4713], ["N", 0.0, 0.8333, 0.4713], ["N", 1.0, 0.3333, 0.4713], ["Ga", 0.1667, 0.6667, 0.4298], ["Ga", 0.3333, 1.0, 0.4298], ["Ga", 0.1667, 0.1667, 0.4298], ["Ga", 0.3333, 0.5, 0.4298], ["Ga", 0.5, 0.8333, 0.4298], ["Ga", 0.5, 0.3333, 0.4298], ["Ga", 0.6667, 0.6667, 0.4298], ["Ga", 0.8333, 1.0, 0.4298], ["Ga", 0.6667, 0.1667, 0.4298], ["Ga", 0.8333, 0.5, 0.4298], ["Ga", 0.0, 0.8333, 0.4298], ["Ga", 1.0, 0.3333, 0.4298], ["N", 0.0, 0.5, 0.4162], ["N", 0.1667, 0.8333, 0.4162], ["N", 0.0, 0.0, 0.4162], ["N", 0.1667, 0.3333, 0.4162], ["N", 0.3333, 0.6667, 0.4162], ["N", 0.3333, 0.1667, 0.4162], ["N", 0.5, 0.5, 0.4162], ["N", 0.6667, 0.8333, 0.4162], ["N", 0.5, 0.0, 0.4162], ["N", 0.6667, 0.3333, 0.4162], ["N", 0.8333, 0.6667, 0.4162], ["N", 0.8333, 0.1667, 0.4162], ["Ga", 0.0, 0.5, 0.3747], ["Ga", 0.1667, 0.8333, 0.3747], ["Ga", 0.0, 0.0, 0.3747], ["Ga", 0.1667, 0.3333, 0.3747], ["Ga", 0.3333, 0.6667, 0.3747], ["Ga", 0.3333, 0.1667, 0.3747], ["Ga", 0.5, 0.5, 0.3747], ["Ga", 0.6667, 0.8333, 0.3747], ["Ga", 0.5, 0.0, 0.3747], ["Ga", 0.6667, 0.3333, 0.3747], ["Ga", 0.8333, 0.6667, 0.3747], ["Ga", 0.8333, 0.1667, 0.3747], ["N", 0.1667, 0.6667, 0.3611], ["N", 0.3333, 1.0, 0.3611], ["N", 0.1667, 0.1667, 0.3611], ["N", 0.3333, 0.5, 0.3611], ["N", 0.5, 0.8333, 0.3611], ["N", 0.5, 0.3333, 0.3611], ["N", 0.6667, 0.6667, 0.3611], ["N", 0.8333, 1.0, 0.3611], ["N", 0.6667, 0.1667, 0.3611], ["N", 0.8333, 0.5, 0.3611], ["N", 0.0, 0.8333, 0.3611], ["N", 1.0, 0.3333, 0.3611], ["H", 0.3333, 1.0, 0.3395], ["H", 0.1667, 0.1667, 0.3395], ["H", 0.3333, 0.5, 0.3395], ["H", 0.5, 0.8333, 0.3395], ["H", 0.6667, 0.6667, 0.3395], ["H", 0.6667, 0.1667, 0.3395], ["H", 0.8333, 0.5, 0.3395], ["H", 0.0, 0.8333, 0.3395], ["H", 1.0, 0.3333, 0.3395], ["Ga", 0.0019, 0.5045, 0.9996], ["Ga", 0.1702, 0.8353, 0.0001], ["Ga", 0.9998, 0.0037, 0.0011], ["Ga", 0.1699, 0.3338, 0.001], ["Ga", 0.3335, 0.6667, 0.0018], ["Ga", 0.3335, 0.1659, 0.0013], ["Ga", 0.5038, 0.5048, 0.9992], ["Ga", 0.6651, 0.8361, 0.0013], ["Ga", 0.5012, 0.0017, 0.0002], ["Ga", 0.6699, 0.334, 0.999], ["Ga", 0.8326, 0.6669, 0.0001], ["Ga", 0.8325, 0.1664, 0.9976], ["N", 0.167, 0.6677, 0.0143], ["N", 0.3357, 0.0014, 0.0144], ["N", 0.1682, 0.1673, 0.0147], ["N", 0.3363, 0.5007, 0.0142], ["N", 0.4984, 0.835, 0.0143], ["N", 0.5028, 0.3358, 0.0122], ["N", 0.6684, 0.6702, 0.0139], ["N", 0.8328, 0.0029, 0.014], ["N", 0.6688, 0.1681, 0.0132], ["N", 0.8341, 0.5009, 0.0136], ["N", 0.0012, 0.8351, 0.0125], ["N", 0.0005, 0.3345, 0.0118], ["Ga", 0.1665, 0.6667, 0.0552], ["Ga", 0.3339, 0.9999, 0.0553], ["Ga", 0.167, 0.1668, 0.0555], ["Ga", 0.3341, 0.5001, 0.0552], ["Ga", 0.4998, 0.8339, 0.0554], ["Ga", 0.5009, 0.3341, 0.0544], ["Ga", 0.6668, 0.667, 0.055], ["Ga", 0.8331, 0.0009, 0.055], ["Ga", 0.6673, 0.1669, 0.0546], ["Ga", 0.8334, 0.4999, 0.0548], ["Ga", 0.0002, 0.8334, 0.0546], ["Ga", 0.9995, 0.3332, 0.0542], ["N", 0.0, 0.5, 0.0686], ["N", 0.1667, 0.8333, 0.0686], ["N", 0.0, 0.0, 0.0686], ["N", 0.1667, 0.3333, 0.0686], ["N", 0.3333, 0.6667, 0.0686], ["N", 0.3333, 0.1667, 0.0686], ["N", 0.5, 0.5, 0.0686], ["N", 0.6667, 0.8333, 0.0686], ["N", 0.5, 0.0, 0.0686], ["N", 0.6667, 0.3333, 0.0686], ["N", 0.8333, 0.6667, 0.0686], ["N", 0.8333, 0.1667, 0.0686], ["Ga", 0.0, 0.5, 0.1101], ["Ga", 0.1667, 0.8333, 0.1101], ["Ga", 0.0, 0.0, 0.1101], ["Ga", 0.1667, 0.3333, 0.1101], ["Ga", 0.3333, 0.6667, 0.1101], ["Ga", 0.3333, 0.1667, 0.1101], ["Ga", 0.5, 0.5, 0.1101], ["Ga", 0.6667, 0.8333, 0.1101], ["Ga", 0.5, 0.0, 0.1101], ["Ga", 0.6667, 0.3333, 0.1101], ["Ga", 0.8333, 0.6667, 0.1101], ["Ga", 0.8333, 0.1667, 0.1101], ["N", 0.1667, 0.6667, 0.1237], ["N", 0.3333, 1.0, 0.1237], ["N", 0.1667, 0.1667, 0.1237], ["N", 0.3333, 0.5, 0.1237], ["N", 0.5, 0.8333, 0.1237], ["N", 0.5, 0.3333, 0.1237], ["N", 0.6667, 0.6667, 0.1237], ["N", 0.8333, 1.0, 0.1237], ["N", 0.6667, 0.1667, 0.1237], ["N", 0.8333, 0.5, 0.1237], ["N", 0.0, 0.8333, 0.1237], ["N", 1.0, 0.3333, 0.1237], ["Ga", 0.1667, 0.6667, 0.1652], ["Ga", 0.3333, 1.0, 0.1652], ["Ga", 0.1667, 0.1667, 0.1652], ["Ga", 0.3333, 0.5, 0.1652], ["Ga", 0.5, 0.8333, 0.1652], ["Ga", 0.5, 0.3333, 0.1652], ["Ga", 0.6667, 0.6667, 0.1652], ["Ga", 0.8333, 1.0, 0.1652], ["Ga", 0.6667, 0.1667, 0.1652], ["Ga", 0.8333, 0.5, 0.1652], ["Ga", 0.0, 0.8333, 0.1652], ["Ga", 1.0, 0.3333, 0.1652], ["N", 0.0, 0.5, 0.1788], ["N", 0.1667, 0.8333, 0.1788], ["N", 0.0, 0.0, 0.1788], ["N", 0.1667, 0.3333, 0.1788], ["N", 0.3333, 0.6667, 0.1788], ["N", 0.3333, 0.1667, 0.1788], ["N", 0.5, 0.5, 0.1788], ["N", 0.6667, 0.8333, 0.1788], ["N", 0.5, 0.0, 0.1788], ["N", 0.6667, 0.3333, 0.1788], ["N", 0.8333, 0.6667, 0.1788], ["N", 0.8333, 0.1667, 0.1788], ["Ga", 0.0, 0.5, 0.2203], ["Ga", 0.1667, 0.8333, 0.2203], ["Ga", 0.0, 0.0, 0.2203], ["Ga", 0.1667, 0.3333, 0.2203], ["Ga", 0.3333, 0.6667, 0.2203], ["Ga", 0.3333, 0.1667, 0.2203], ["Ga", 0.5, 0.5, 0.2203], ["Ga", 0.6667, 0.8333, 0.2203], ["Ga", 0.5, 0.0, 0.2203], ["Ga", 0.6667, 0.3333, 0.2203], ["Ga", 0.8333, 0.6667, 0.2203], ["Ga", 0.8333, 0.1667, 0.2203], ["N", 0.1667, 0.6667, 0.2339], ["N", 0.3333, 1.0, 0.2339], ["N", 0.1667, 0.1667, 0.2339], ["N", 0.3333, 0.5, 0.2339], ["N", 0.5, 0.8333, 0.2339], ["N", 0.5, 0.3333, 0.2339], ["N", 0.6667, 0.6667, 0.2339], ["N", 0.8333, 1.0, 0.2339], ["N", 0.6667, 0.1667, 0.2339], ["N", 0.8333, 0.5, 0.2339], ["N", 0.0, 0.8333, 0.2339], ["N", 1.0, 0.3333, 0.2339], ["H", 0.3333, 1.0, 0.2555], ["H", 0.1667, 0.1667, 0.2555], ["H", 0.3333, 0.5, 0.2555], ["H", 0.5, 0.8333, 0.2555], ["H", 0.6667, 0.6667, 0.2555], ["H", 0.6667, 0.1667, 0.2555], ["H", 0.8333, 0.5, 0.2555], ["H", 0.0, 0.8333, 0.2555], ["H", 1.0, 0.3333, 0.2555], ["Ti", 0.395, 0.1708, 0.7496], ["Ti", 0.5259, 0.8495, 0.9355], ["O", 0.2835, 0.422, 0.7537], ["O", 0.7515, 0.8409, 0.7877], ["O", 0.4953, 0.6529, 0.6722], ["O", 0.5136, 0.6855, 0.9197], ["O", 0.5143, 0.5321, 0.9604], ["O", 0.5074, 0.4811, 0.634], ["O", 0.9993, 0.0403, 0.9629], ["O", 0.117, 0.0334, 0.8099], ["O", 0.2812, 0.1463, 0.8634], ["Ti", 0.8612, 0.0157, 0.9357], ["O", 0.3943, 0.2969, 0.7847], ["Ti", 0.3054, 0.1594, 0.8124], ["O", 0.313, 0.1447, 0.6318], ["O", 0.6548, 0.8468, 0.9625], ["Ti", 0.1024, 0.9221, 0.7119], ["O", 0.195, 0.3276, 0.6356], ["O", 0.6314, 0.527, 0.6881], ["O", 0.6693, 0.0018, 0.9185], ["O", 0.0878, 0.6523, 0.8518], ["O", 0.2014, 0.8389, 0.9618], ["Ti", 0.2298, 0.6839, 0.7045], ["O", 0.8978, 0.3202, 0.6924], ["O", 0.6973, 0.3326, 0.96], ["Ti", 0.7751, 0.3952, 0.7757], ["O", 0.4868, 0.1209, 0.9142], ["Hf", 0.8445, 0.509, 0.9334], ["O", 0.9392, 0.8113, 0.7375], ["O", 0.0391, 0.6641, 0.9124], ["O", 0.0026, 0.0942, 0.858], ["Ti", 0.7548, 0.1966, 0.8449], ["Ti", 0.5277, 0.1054, 0.7946], ["O", 0.9806, 0.51, 0.6337], ["O", 0.1367, 0.8305, 0.6336], ["Ti", 0.6645, 0.5017, 0.6527], ["O", 0.1904, 0.0196, 0.6771], ["O", 0.5039, 0.0085, 0.9606], ["Ti", 0.1296, 0.775, 0.8793], ["Ti", 0.6799, 0.6668, 0.9355], ["O", 0.7069, 0.2382, 0.8105], ["O", 0.3113, 0.1344, 0.9624], ["O", 0.8412, 0.4888, 0.7349], ["O", 0.2169, 0.2929, 0.819], ["O", 0.2059, 0.0257, 0.9162], ["O", 0.9384, 0.3407, 0.8461], ["Ti", 0.4252, 0.0997, 0.8727], ["O", 0.1184, 0.6672, 0.677], ["O", 0.8076, 0.6428, 0.9613], ["O", 0.8397, 0.517, 0.6757], ["O", 0.0247, 0.1129, 0.9131], ["Ti", 0.2301, 0.2907, 0.7234], ["O", 0.8249, 0.9897, 0.7329], ["Hf", 0.5232, 0.4936, 0.7627], ["O", 0.9566, 0.7762, 0.686], ["Ti", 0.7296, 0.9847, 0.8009], ["Ti", 0.9662, 0.4103, 0.729], ["O", 0.9099, 0.1263, 0.7967], ["O", 0.4557, 0.5681, 0.7945], ["O", 0.4146, 0.8358, 0.6893], ["Ti", 0.798, 0.8368, 0.7509], ["O", 0.2027, 0.5401, 0.9171], ["O", 0.5744, 0.9759, 0.7847], ["O", 0.0107, 0.5394, 0.9607], ["Ti", 0.1413, 0.15, 0.6562], ["O", 0.3281, 0.6546, 0.9627], ["O", 0.6818, 0.3494, 0.6361], ["O", 0.3389, 0.0518, 0.7824], ["O", 0.8194, 0.654, 0.6332], ["O", 0.2037, 0.3326, 0.9626], ["O", 0.2778, 0.3178, 0.6852], ["O", 0.9096, 0.5053, 0.8017], ["O", 0.4195, 0.9263, 0.6321], ["O", 0.1726, 0.5168, 0.8057], ["O", 0.7146, 0.0152, 0.838], ["O", 0.0501, 0.2738, 0.725], ["Ti", 0.3314, 0.9961, 0.9386], ["O", 0.3439, 0.8307, 0.9223], ["Ti", 0.6767, 0.181, 0.9342], ["O", 0.8403, 0.2203, 0.6344], ["O", 0.2011, 0.111, 0.7329], ["Ti", 0.1077, 0.0508, 0.8814], ["Ti", 0.0293, 0.5052, 0.8268], ["O", 0.7965, 0.3255, 0.9136], ["Ti", 0.3336, 0.4901, 0.6629], ["O", 0.6388, 0.8599, 0.6326], ["Hf", 0.8069, 0.6181, 0.7116], ["Ti", 0.0419, 0.1373, 0.8214], ["Ti", 0.4822, 0.7862, 0.6529], ["Ti", 0.1865, 0.1757, 0.9391], ["O", 0.8145, 0.1504, 0.9582], ["O", 0.8099, 0.8453, 0.9226], ["O", 0.3008, 0.3168, 0.9164], ["Ti", 0.8873, 0.1317, 0.7051], ["O", 0.7099, 0.5557, 0.9133], ["O", 0.6649, 0.6627, 0.7367], ["O", 0.3381, 0.6356, 0.6331], ["O", 0.4412, 0.3404, 0.7317], ["O", 0.6199, 0.1813, 0.8673], ["O", 0.2446, 0.535, 0.6883], ["Hf", 0.3407, 0.4972, 0.9353], ["Ti", 0.9916, 0.6846, 0.6556], ["O", 0.6873, 0.4986, 0.7778], ["O", 0.1956, 0.842, 0.7185], ["Ti", 0.1825, 0.6632, 0.9381], ["O", 0.4411, 0.1272, 0.8293], ["O", 0.8772, 0.3123, 0.7591], ["Ti", 0.5207, 0.0246, 0.6994], ["O", 0.3168, 0.9158, 0.8719], ["O", 0.4737, 0.1089, 0.6726], ["O", 0.0242, 0.0356, 0.6311], ["O", 0.4479, 0.0654, 0.7293], ["O", 0.5877, 0.2361, 0.7663], ["Ti", 0.3184, 0.0076, 0.6512], ["O", 0.6978, 0.0667, 0.6951], ["Ti", 0.8492, 0.3579, 0.6553], ["O", 0.0391, 0.8687, 0.8722], ["O", 0.1284, 0.5742, 0.7342], ["O", 0.9941, 0.0985, 0.6823], ["Ti", 0.2763, 0.4449, 0.7928]]}, "definitions": "The barrier for holes is the channel's valence edge less the insulator's, and that for electrons is the insulator's conduction edge less the channel's. By our own rule, the glass's valence edge passes over one filled level for every 20 anions, which in oxides usually puts it 0.2 to 0.7 eV under the highest, and with nitrogen can put it further. Its conduction edge passes over up to as many empty levels that are spread over fewer than ten atoms.", "run_times": ["r²SCAN and HSE06 on the channel's crystal (4 atoms): 11 s on 16 vCPUs (Intel Xeon).", "melt, quench and vibrations of the glass with PET-MAD, 6 runs (102 atoms): 2,514 to 2,715 s each on 4 vCPUs (AMD EPYC).", "r²SCAN relaxation of the glass in the DFT code, 6 runs (102 atoms): 183 to 696 s each on 16 vCPUs (AMD EPYC, Intel Xeon).", "levels of the glass in the DFT code, once with HSE06 and twice with dielectric-dependent PBE0, 6 runs (102 atoms): 294 to 531 s each on 16 vCPUs (AMD EPYC, Intel Xeon).", "melt and quench of the insulator on the channel with PET-MAD, 10 runs (288 atoms): 670 to 1,831 s each on 16 vCPUs (AMD EPYC, Intel Xeon).", "r²SCAN relaxation of the stack in the DFT code, 10 runs (378 atoms): 423 to 1,673 s each on 16 vCPUs (Intel Xeon)."]}